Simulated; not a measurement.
{"formula": "C10H11N3O3", "space_group": "Cc", "property": "electric field gradients and quadrupole couplings", "method": {"name": "r²SCAN+rVV10", "program": "dft", "known_error": "In our tests on 74 crystals, 83 quadrupole couplings of various elements lay typically 10% from the measured ones, and within 25% four times in five, though small ones can be far off."}, "notes": ["The gradients are for atoms at rest. Vzz is the tensor's principal value of largest size. A coupling is the size of eQVzz/h, for the isotope's tabulated quadrupole moment Q (Stone, IAEA, INDC(NDS)-0833, 2021). A site's number counts its element's sites in the structure's order.", "Our tests had no ²H, and no ¹⁴N in a molecule. Where water or a CH₃, NH₃ or NH₄ group turns, a measured coupling is an average, and can be far smaller.", "The remaining notes are on the crystal's structure and ground state.", "In a crystal of molecules, the gap in r²SCAN+rVV10 was typically 35 to 45% narrower than by G₀W₀ in our tests."], "structure": {"cell": {"a": 10.909, "b": 8.168, "c": 10.942, "beta": 101.86}, "sites": [["C", "4a", 0, 0.0213, 0], ["C", "4a", 0.0226, 0.1665, 0.338], ["C", "4a", 0.0689, 0.082, 0.5891], ["C", "4a", 0.0904, 0.275, 0.4257], ["C", "4a", 0.1128, 0.2309, 0.5536], ["C", "4a", 0.1347, 0.4276, 0.3848], ["C", "4a", 0.2732, 0.2178, 0.0302], ["C", "4a", 0.3263, 0.0615, 0.9971], ["C", "4a", 0.4066, 0.0337, 0.5988], ["C", "4a", 0.4763, 0.4796, 0.8737], ["H", "4a", 0.0068, 0.2005, 0.2402], ["H", "4a", 0.0908, 0.0501, 0.6872], ["H", "4a", 0.1258, 0.45, 0.2851], ["H", "4a", 0.1964, 0.4326, 0.6007], ["H", "4a", 0.2229, 0.2923, 0.8444], ["H", "4a", 0.3165, 0.1571, 0.2737], ["H", "4a", 0.3526, 0.13, 0.6331], ["H", "4a", 0.4224, 0.4392, 0.3045], ["H", "4a", 0.445, 0.0461, 0.1767], ["H", "4a", 0.4828, 0.0911, 0.5637], ["H", "4a", 0.464, 0.364, 0.5279], ["O", "4a", 0.1783, 0.329, 0.6434], ["O", "4a", 0.2746, 0.2553, 0.1401], ["O", "4a", 0.3489, 0.1304, 0.363], ["N", "4a", 0.1824, 0.4663, 0.9683], ["N", "4a", 0.2236, 0.3206, 0.9355], ["N", "4a", 0.2975, 0.0177, 0.8819]], "relaxed_in": "r²SCAN+rVV10", "starting_structure": "a measured one from the Crystallography Open Database"}, "values": {"sites": {"C1": {"Vzz_1e21_V_per_m2": 3.22, "asymmetry": 0.09}, "C2": {"Vzz_1e21_V_per_m2": 2.89, "asymmetry": 0.29}, "C3": {"Vzz_1e21_V_per_m2": 2.29, "asymmetry": 0.25}, "C4": {"Vzz_1e21_V_per_m2": 1.54, "asymmetry": 0.64}, "C5": {"Vzz_1e21_V_per_m2": -3.48, "asymmetry": 0.04}, "C6": {"Vzz_1e21_V_per_m2": 2.7, "asymmetry": 0.48}, "C7": {"Vzz_1e21_V_per_m2": 3.1, "asymmetry": 0.65}, "C8": {"Vzz_1e21_V_per_m2": 1.75, "asymmetry": 0.16}, "C9": {"Vzz_1e21_V_per_m2": 1.01, "asymmetry": 0.41}, "C10": {"Vzz_1e21_V_per_m2": 2.48, "asymmetry": 0.07}, "H1": {"Vzz_1e21_V_per_m2": 2.9, "asymmetry": 0.07, "isotope": "2H", "quadrupole_coupling_size_MHz": 0.2, "highest_NQR_line_MHz": 0.154}, "H2": {"Vzz_1e21_V_per_m2": 2.83, "asymmetry": 0.08, "isotope": "2H", "quadrupole_coupling_size_MHz": 0.196, "highest_NQR_line_MHz": 0.15}, "H3": {"Vzz_1e21_V_per_m2": 2.68, "asymmetry": 0.08, "isotope": "2H", "quadrupole_coupling_size_MHz": 0.185, "highest_NQR_line_MHz": 0.143}, "H4": {"Vzz_1e21_V_per_m2": 2.45, "asymmetry": 0.22, "isotope": "2H", "quadrupole_coupling_size_MHz": 0.169, "highest_NQR_line_MHz": 0.136}, "H5": {"Vzz_1e21_V_per_m2": 3.16, "asymmetry": 0.19, "isotope": "2H", "quadrupole_coupling_size_MHz": 0.219, "highest_NQR_line_MHz": 0.174}, "H6": {"Vzz_1e21_V_per_m2": 2.83, "asymmetry": 0.19, "isotope": "2H", "quadrupole_coupling_size_MHz": 0.195, "highest_NQR_line_MHz": 0.156}, "H7": {"Vzz_1e21_V_per_m2": 2.72, "asymmetry": 0.04, "isotope": "2H", "quadrupole_coupling_size_MHz": 0.188, "highest_NQR_line_MHz": 0.143}, "H8": {"Vzz_1e21_V_per_m2": 2.85, "asymmetry": 0.07, "isotope": "2H", "quadrupole_coupling_size_MHz": 0.197, "highest_NQR_line_MHz": 0.151}, "H9": {"Vzz_1e21_V_per_m2": 2.83, "asymmetry": 0.04, "isotope": "2H", "quadrupole_coupling_size_MHz": 0.196, "highest_NQR_line_MHz": 0.149}, "H10": {"Vzz_1e21_V_per_m2": 2.77, "asymmetry": 0.03, "isotope": "2H", "quadrupole_coupling_size_MHz": 0.192, "highest_NQR_line_MHz": 0.145}, "H11": {"Vzz_1e21_V_per_m2": 2.89, "asymmetry": 0.05, "isotope": "2H", "quadrupole_coupling_size_MHz": 0.2, "highest_NQR_line_MHz": 0.152}, "O1": {"Vzz_1e21_V_per_m2": 13.6, "asymmetry": 0.57, "isotope": "17O", "quadrupole_coupling_size_MHz": 8.44, "highest_NQR_line_MHz": 2.4}, "O2": {"Vzz_1e21_V_per_m2": -14.1, "asymmetry": 0.44, "isotope": "17O", "quadrupole_coupling_size_MHz": 8.71, "highest_NQR_line_MHz": 2.52}, "O3": {"Vzz_1e21_V_per_m2": 19.4, "asymmetry": 0.49, "isotope": "17O", "quadrupole_coupling_size_MHz": 12.0, "highest_NQR_line_MHz": 3.45}, "N1": {"Vzz_1e21_V_per_m2": -9.68, "asymmetry": 0.55, "Vzz_axis": "at 45° to its shortest bond (to C)", "isotope": "14N", "quadrupole_coupling_size_MHz": 4.78, "highest_NQR_line_MHz": 4.24}, "N2": {"Vzz_1e21_V_per_m2": -8.75, "asymmetry": 0.67, "Vzz_axis": "at 88° to the line to its nearest atom, an H", "isotope": "14N", "quadrupole_coupling_size_MHz": 4.32, "highest_NQR_line_MHz": 3.97}, "N3": {"Vzz_1e21_V_per_m2": -11.9, "asymmetry": 0.43, "Vzz_axis": "at 35° to its shortest bond (to C)", "isotope": "14N", "quadrupole_coupling_size_MHz": 5.87, "highest_NQR_line_MHz": 5.02}}}, "ground_state": {"method": "r²SCAN+rVV10", "program": "dft", "energy_above_hull_meV_per_atom": 288, "magnetic_order": "none"}, "notes_on_the_results": {"notes": ["By Löwdin's projections, N1's p orbital along the axis of Vzz holds 1.53 electrons, and the two across it 1.13 each on average; N2's p orbital along the axis of Vzz holds 1.57 electrons, and the two across it 1.18 each on average; N3's p orbital along the axis of Vzz holds 1.55 electrons, and the two across it 1.03 each on average. These counts move charge from anions to cations, so they compare only between sites with like neighbours, and to about 0.03 electron. In our tests such counts followed large changes of a gradient, but not always those of about 10%."]}, "run_times": {"this_property": ["r²SCAN+rVV10 single point with electric field gradients (54 atoms, 96 k-points): 21 s on 16 vCPUs (AMD EPYC).", "r²SCAN+rVV10 single point (54 atoms, 96 k-points): 32 s on 16 vCPUs (AMD EPYC).", "Together these used 14 vCPU-minutes."]}}